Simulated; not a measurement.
{"material": "amorphous SiO₂/largely crystalline HfO₂ with an oxide layer of 75% Lu and 25% Sc", "family": "dipole layers between amorphous silica and largely crystalline hafnia", "design": {"dopant": "Sc", "codopant": "Lu", "share": 75}, "added_cations_1e14_per_cm2": {"Lu": 5.44, "Sc": 1.81}, "method": "Learned potentials made this structure. NEP89 quenched the two films, and PET-MAD relaxed them, and then, with every mass set to 25 u, melted the middle of the stack at 5000 K, held it at 3200 K for 4.5 ps, cooled it to 1400 K in 9 ps and then to 100 K, and relaxed it. r²SCAN at 500 eV (PAW, Γ point, dipole correction) then relaxed it for up to 12 steps, towards 0.12 eV/Å. Atoms tagged 0 stayed where the potentials put them, and those tagged 2 moved as one body. The undoped stacks' and crystalline oxides' values were calculated beforehand in the DFT code, with the same PAW files. A threshold shift is the vacuum step of a blank, which is the same stack with a layer of HfO₂, less this stack's.", "check_against_measurements": "This method missed its check: for six elements, differences between mean shifts were 0.32 V off, where 0.25 was allowed and predicting no change gives 0.44. That supports a large change's direction, and not its size. The other quantities are unchecked. No measured shift was compared for Lu. Measured with Sc alone, in other stacks: −0.05 V for a whole film of its oxide, with fixed charge taken out (Adachi et al., ECS Transactions 11(4), 157, 2007).", "limits": "There is no silicon channel, gate metal or fixed charge, and the layer was put at the interface by hand. The potentials have no explicit long-range electrostatics. PET-MAD's energies favour large dipoles more than r²SCAN's do, so it probably exaggerates differences between layers. The slab's free faces can set its gap. The melt's height is fixed by an assumed volume for each oxide, which the added thickness mostly repeats.", "note": "This is one small glass. Its step scatters from glass to glass by 0.6 to 1.2 V, depending on the layer, so only the mean of many is a prediction. A state's shares are as the DFT code divides it among the atoms, and another division would give other shares.", "zero_of_the_shifts": "The blank only adds HfO₂ to HfO₂, which should shift nothing, yet its vacuum step lies 0.26 ± 0.05 V from that of the stack with no layer, for an unknown cause. So the zero of these shifts is unsure by about that much, and those from the blank were mostly more negative than the measured ones. This layer's mean shift is negative from the blank and positive from the stack with no layer, so the calculation doesn't show which way it moves a threshold.", "threshold_shift_of_all_cells_V": {"mean": -0.256, "standard_error": 0.078, "cells": 124, "mean_from_the_stack_with_no_layer": 0.012}, "r2SCAN": {"vacuum_step_hafnia_less_silica_eV": -1.197, "slab_gap_eV": 3.749, "highest_filled_state_shares": {"O": 0.9, "Si": 0.02, "Hf": 0.01, "Lu": 0.07, "Sc": 0.01}, "lowest_empty_state_shares": {"O": 0.39, "Si": 0.0, "Hf": 0.61, "Lu": 0.0, "Sc": 0.0}, "threshold_shift_V": 0.19, "largest_force_left_eV_per_angstrom": 0.101, "dopants": {"Lu": {"effective_coordination_number": 5.34, "oxygen_bond_angstrom": 2.206, "share_of_its_oxygens_on_Si": 0.6, "share_of_its_oxygens_on_Hf": 0.4}, "Sc": {"effective_coordination_number": 4.75, "oxygen_bond_angstrom": 2.038, "share_of_its_oxygens_on_Si": 0.5, "share_of_its_oxygens_on_Hf": 0.4}}, "Si_O_Si_bridges": 39, "oxygens_on_one_Si": 17, "O_O_bonds": 0}, "structure_from_the_learned_potentials": {"cell_angstrom": [10.5, 10.5, 29.0], "elements": "O Si O Si O O O O O O Si O Si O O O O Si O Si O O O Si O O Si O O O O Si Si Si O O Si O Si O O O O O O O Si Si Si O Si O Si Si O Si O O O O Si O Si Si O O O O O O Si O O Hf O O Hf Hf Hf Hf O Hf O O Hf O Hf Hf Hf Hf O Hf O O O Hf O O Hf Hf O O O O O O O O O O O Hf Hf O O O O O Hf O Hf Hf O Hf Hf O O O Hf O O O O O O O Hf O O O O O O O Lu Sc O Lu O Lu O O Lu O O O O O Lu Sc Lu O O O", "tags": "01110011101001001010010001100110000011100011000111010000011110111111101121121222211212222111122112211222212212121121222121121112222112111112121111111111111111111111", "positions_angstrom": [[3.092, 1.121, 7.677], [9.952, 8.79, 11.646], [5.529, 6.125, 9.592], [6.572, 7.092, 10.264], [2.183, 6.984, 5.885], [3.866, 6.94, 7.926], [1.725, 2.33, 9.516], [9.842, 8.185, 10.11], [5.954, 0.876, 12.956], [9.058, 6.115, 8.595], [2.37, 9.748, 11.219], [5.565, 9.463, 7.518], [1.804, 0.98, 8.642], [3.142, 5.85, 10.398], [3.583, 2.873, 5.862], [0.832, 9.074, 6.524], [8.183, 1.638, 10.509], [8.568, 6.41, 7.084], [2.036, 10.207, 9.649], [7.041, 9.083, 8.08], [3.903, 4.361, 8.159], [9.922, 3.496, 10.04], [1.005, 6.893, 8.197], [4.42, 4.039, 6.645], [9.868, 6.897, 6.195], [9.641, 7.825, 12.893], [5.073, 9.577, 15.476], [9.535, 0.22, 5.516], [8.294, 2.97, 8.145], [0.179, 1.506, 11.501], [3.04, 0.413, 12.043], [8.001, 0.454, 6.048], [0.483, 0.132, 6.25], [3.167, 1.306, 6.071], [6.786, 10.088, 5.311], [8.024, 4.979, 6.462], [3.219, 6.751, 11.824], [4.42, 6.359, 12.802], [0.762, 5.24, 12.007], [7.524, 7.674, 7.326], [7.779, 2.079, 5.87], [0.487, 0.898, 7.697], [6.865, 8.55, 9.62], [10.346, 6.251, 17.919], [7.997, 10.326, 7.578], [5.934, 3.531, 6.852], [3.774, 6.914, 6.282], [8.369, 3.127, 9.752], [0.737, 2.802, 10.682], [0.929, 9.346, 11.888], [7.532, 3.424, 6.794], [3.186, 8.299, 11.277], [3.947, 5.738, 9.033], [5.308, 9.598, 5.921], [4.627, 8.132, 5.57], [0.841, 7.464, 6.673], [4.285, 0.281, 5.504], [7.244, 3.971, 10.477], [8.512, 1.867, 13.086], [8.878, 10.051, 11.856], [9.134, 1.166, 11.755], [4.343, 5.45, 5.817], [10.343, 6.792, 9.382], [2.247, 3.823, 15.957], [4.656, 3.217, 12.93], [1.841, 6.299, 12.618], [0.334, 5.899, 10.58], [6.135, 3.483, 15.921], [1.492, 3.825, 11.656], [1.712, 0.873, 5.439], [9.983, 5.492, 16.491], [7.296, 6.837, 11.597], [3.673, 3.104, 21.683], [6.475, 5.107, 17.282], [10.256, 1.727, 16.327], [8.873, 8.351, 23.637], [1.067, 8.306, 17.929], [10.17, 3.1, 23.265], [2.259, 8.352, 22.164], [4.922, 3.1, 23.267], [6.394, 10.1, 21.875], [6.271, 8.234, 18.262], [2.01, 10.187, 18.014], [8.922, 6.599, 21.68], [8.724, 9.956, 19.629], [8.873, 1.353, 23.637], [10.17, 6.599, 23.265], [10.171, 10.099, 23.266], [7.507, 1.35, 22.162], [0.966, 1.662, 17.903], [7.451, 1.17, 15.604], [3.635, 3.109, 19.334], [4.865, 8.794, 16.935], [8.922, 10.099, 21.68], [3.624, 8.353, 23.641], [8.706, 2.962, 19.467], [8.588, 4.616, 16.645], [3.624, 4.857, 23.641], [2.258, 4.853, 22.166], [3.67, 6.778, 19.562], [7.746, 2.401, 17.821], [0.814, 4.85, 23.688], [3.624, 1.353, 23.64], [8.874, 4.852, 23.638], [1.145, 6.602, 21.876], [7.201, 4.327, 13.678], [8.924, 3.1, 21.679], [6.067, 8.349, 23.685], [7.458, 9.934, 17.967], [6.395, 3.1, 21.876], [0.068, 3.046, 18.986], [4.921, 10.099, 23.266], [5.938, 1.861, 17.138], [5.352, 6.321, 18.603], [6.066, 1.35, 23.688], [9.949, 0.49, 18.546], [1.144, 3.1, 21.878], [1.145, 10.102, 21.877], [7.508, 4.85, 22.162], [7.836, 1.259, 20.15], [2.257, 1.351, 22.166], [8.947, 6.678, 19.425], [7.586, 8.226, 20.03], [7.507, 8.351, 22.162], [3.47, 10.185, 19.471], [2.898, 4.878, 19.959], [4.855, 8.658, 19.612], [3.673, 10.101, 21.682], [4.921, 6.599, 23.266], [6.394, 6.6, 21.875], [3.673, 6.603, 21.681], [8.025, 4.834, 19.879], [5.683, 6.16, 15.877], [0.816, 8.35, 23.689], [9.325, 10.032, 14.684], [2.422, 1.477, 19.961], [8.982, 0.164, 16.559], [5.283, 3.625, 18.319], [10.115, 8.358, 19.51], [0.816, 1.349, 23.689], [2.679, 7.006, 17.878], [6.066, 4.849, 23.687], [2.349, 8.392, 20.015], [6.554, 9.168, 14.969], [8.39, 6.104, 13.314], [10.362, 8.328, 14.909], [9.917, 8.898, 16.876], [3.89, 1.386, 13.666], [9.557, 6.488, 15.26], [8.287, 3.059, 15.14], [3.237, 5.054, 15.587], [9.986, 4.913, 12.901], [3.497, 7.234, 15.857], [3.881, 8.988, 14.599], [2.523, 2.585, 14.995], [1.523, 7.994, 15.897], [4.868, 0.693, 15.752], [7.694, 6.803, 17.874], [6.56, 2.81, 12.181], [7.456, 10.473, 13.821], [4.998, 4.823, 14.205], [2.504, 3.129, 17.554], [4.684, 1.142, 18.696], [0.708, 4.475, 16.077]]}, "structure_after_r2SCAN": {"cell_angstrom": [10.5, 10.5, 29.0], "elements": "O Si O Si O O O O O O Si O Si O O O O Si O Si O O O Si O O Si O O O O Si Si Si O O Si O Si O O O O O O O Si Si Si O Si O Si Si O Si O O O O Si O Si Si O O O O O O Si O O Hf O O Hf Hf Hf Hf O Hf O O Hf O Hf Hf Hf Hf O Hf O O O Hf O O Hf Hf O O O O O O O O O O O Hf Hf O O O O O Hf O Hf Hf O Hf Hf O O O Hf O O O O O O O Hf O O O O O O O Lu Sc O Lu O Lu O O Lu O O O O O Lu Sc Lu O O O", "tags": "01110011101001001010010001100110000011100011000111010000011110111111101121121222211212222111122112211222212212121121222121121112222112111112121111111111111111111111", "positions_angstrom": [[3.092, 1.121, 7.677], [9.889, 8.789, 11.511], [5.53, 6.123, 9.543], [6.493, 7.131, 10.262], [2.183, 6.984, 5.885], [3.866, 6.94, 7.926], [1.79, 2.314, 9.531], [9.819, 8.212, 9.976], [5.871, 0.838, 12.674], [9.058, 6.115, 8.595], [2.292, 9.698, 11.114], [5.565, 9.463, 7.518], [1.804, 0.98, 8.642], [3.167, 5.813, 10.418], [3.583, 2.873, 5.862], [0.832, 9.074, 6.524], [8.192, 1.696, 10.412], [8.568, 6.41, 7.084], [1.955, 10.134, 9.55], [7.041, 9.083, 8.08], [3.903, 4.361, 8.159], [10.001, 3.515, 9.96], [1.005, 6.893, 8.197], [4.42, 4.039, 6.645], [9.868, 6.897, 6.195], [9.522, 7.76, 12.677], [4.925, 9.542, 15.163], [9.535, 0.22, 5.516], [8.294, 2.97, 8.145], [0.162, 1.503, 11.442], [2.957, 0.419, 11.838], [8.001, 0.454, 6.048], [0.483, 0.132, 6.25], [3.167, 1.306, 6.071], [6.786, 10.088, 5.311], [8.024, 4.979, 6.462], [3.141, 6.756, 11.814], [4.268, 6.423, 12.906], [0.713, 5.229, 11.972], [7.524, 7.674, 7.326], [7.779, 2.079, 5.87], [0.487, 0.898, 7.697], [6.841, 8.569, 9.618], [10.291, 6.191, 17.651], [7.997, 10.326, 7.578], [5.934, 3.531, 6.852], [3.774, 6.914, 6.282], [8.436, 3.197, 9.722], [0.771, 2.798, 10.664], [0.866, 9.314, 11.828], [7.532, 3.424, 6.794], [3.116, 8.266, 11.186], [3.947, 5.738, 9.033], [5.308, 9.598, 5.921], [4.627, 8.132, 5.57], [0.841, 7.464, 6.673], [4.285, 0.281, 5.504], [7.35, 4.09, 10.443], [8.441, 1.822, 12.956], [8.826, 10.051, 11.651], [9.114, 1.162, 11.649], [4.343, 5.45, 5.817], [10.341, 6.792, 9.35], [2.14, 3.743, 15.674], [4.597, 3.189, 12.731], [1.749, 6.324, 12.598], [0.332, 5.918, 10.553], [6.026, 3.41, 15.716], [1.499, 3.838, 11.641], [1.712, 0.873, 5.439], [9.906, 5.418, 16.246], [7.088, 6.91, 11.654], [3.505, 3.027, 21.297], [6.412, 5.016, 17.096], [10.142, 1.659, 15.995], [8.706, 8.273, 23.252], [0.976, 8.222, 17.614], [10.002, 3.022, 22.88], [2.091, 8.275, 21.779], [4.754, 3.023, 22.882], [6.226, 10.023, 21.49], [6.122, 8.135, 17.87], [1.882, 10.12, 17.656], [8.755, 6.522, 21.294], [8.56, 9.891, 19.253], [8.705, 1.275, 23.252], [10.002, 6.522, 22.88], [10.004, 10.022, 22.881], [7.339, 1.272, 21.776], [0.864, 1.575, 17.564], [7.309, 1.064, 15.303], [3.516, 3.023, 19.017], [4.672, 8.701, 16.571], [8.754, 10.021, 21.295], [3.456, 8.275, 23.255], [8.61, 2.886, 19.092], [8.532, 4.538, 16.456], [3.456, 4.779, 23.256], [2.09, 4.776, 21.78], [3.535, 6.685, 19.172], [7.73, 2.27, 17.421], [0.646, 4.773, 23.302], [3.456, 1.276, 23.254], [8.706, 4.774, 23.253], [0.977, 6.524, 21.491], [7.134, 4.25, 13.513], [8.756, 3.023, 21.294], [5.899, 8.272, 23.3], [7.287, 9.87, 17.606], [6.228, 3.022, 21.491], [-0.027, 2.978, 18.643], [4.754, 10.022, 22.881], [5.857, 1.749, 16.877], [5.292, 6.222, 18.38], [5.898, 1.272, 23.303], [9.829, 0.438, 18.232], [0.977, 3.023, 21.493], [0.977, 10.025, 21.492], [7.34, 4.772, 21.776], [7.669, 1.201, 19.768], [2.089, 1.274, 21.78], [8.826, 6.634, 19.083], [7.424, 8.16, 19.658], [7.339, 8.273, 21.777], [3.34, 10.102, 19.097], [2.751, 4.798, 19.593], [4.705, 8.572, 19.226], [3.505, 10.024, 21.296], [4.753, 6.522, 22.88], [6.226, 6.522, 21.49], [3.506, 6.526, 21.296], [7.874, 4.755, 19.457], [5.62, 6.101, 15.71], [0.648, 8.273, 23.304], [9.2, 9.966, 14.386], [2.273, 1.39, 19.6], [8.861, 0.101, 16.245], [5.234, 3.501, 18.12], [9.964, 8.312, 19.17], [0.648, 1.272, 23.304], [2.608, 6.924, 17.474], [5.898, 4.772, 23.302], [2.184, 8.293, 19.626], [6.397, 9.091, 14.67], [8.293, 6.025, 13.202], [10.258, 8.291, 14.639], [9.809, 8.845, 16.585], [3.81, 1.344, 13.46], [9.469, 6.442, 15.056], [8.234, 2.946, 14.965], [3.145, 4.954, 15.319], [9.918, 4.845, 12.802], [3.36, 7.188, 15.375], [3.724, 9.076, 14.231], [2.361, 2.493, 14.717], [1.43, 7.984, 15.576], [4.757, 0.65, 15.492], [7.613, 6.77, 17.524], [6.506, 2.782, 11.988], [7.323, 10.384, 13.532], [4.974, 4.722, 14.078], [2.41, 3.051, 17.24], [4.561, 1.041, 18.382], [0.611, 4.405, 15.794]]}, "run_times": ["melt and quench of 2 cells with the learned potential PET-MAD, 64 runs (164 atoms): 2,024 to 5,140 s each on 4 vCPUs (AMD EPYC, Intel Xeon).", "r²SCAN relaxation, 128 runs (164 atoms): 130 to 1,020 s each on 16 vCPUs (AMD EPYC, Intel Xeon).", "HSE06 single point, 4 runs (164 atoms): 425 to 596 s each on 16 vCPUs (AMD EPYC)."]}